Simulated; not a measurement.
{"formula": "CaYMg", "space_group": "P4/nmm", "property": "Bader charges", "method": {"name": "r²SCAN, with Bader's analysis of the density", "program": "our DFT code", "known_error": "In our tests on over 100 crystals, our DFT code's and VASP's mean charges of an element differed by 0.01 e in the median, and by about 0.3 e at most, in perchlorates, where our DFT code's match a calculation with all the electrons."}, "notes": ["A Bader charge is not an oxidation state: in a salt it's usually smaller, and in an alloy it also counts how the atoms share the space.", "Our own script averages the atoms' charges, and gives any maximum of the density on a bond between two like atoms of a non-metal or metalloid to those atoms.", "Electrons between the atoms, as in an electride, count as an atom's unless the density has a maximum there.", "The remaining notes are on the crystal's structure and ground state.", "r²SCAN can give a metal moments that are too large, or that the real one lacks, and can choose the wrong order."], "caution": "Some of these results are doubtful; see the notes after them.", "structure": {"origin_choice": 2, "cell": {"a": 3.896, "c": 12.912}, "sites": [["Ca", "2c", 0.25, 0.25, 0.1131], ["Y", "2c", 0.25, 0.25, 0.414], ["Mg", "2c", 0.25, 0.25, 0.7267]], "relaxed_in": "r²SCAN", "starting_structure": "a calculated one from the Alexandria database"}, "values": {"mean_charges_e": {"Ca": 0.93, "Y": null, "Mg": -1.47}, "mean_basin_volumes_Å3": {"Ca": 24.9, "Y": 27.0, "Mg": 44.6}, "electrons_outside_the_atoms_per_formula_unit": null}, "ground_state": {"method": "r²SCAN", "program": "our DFT code", "energy_above_hull_meV_per_atom": 26, "magnetic_order": "antiferromagnetic"}, "notes_on_the_results": {"notes": ["The density has maxima away from the nuclei, whose 0.15 electrons per formula unit belong to no atom.", "Some are so faint that a small change of the density could remove them. Y has +0.69 e with them and about +0.54 without, so its charge is not settled."]}, "run_times": {"this_property": ["Our DFT code, r²SCAN single point with Bader charges, 2 runs (12 atoms, 242 k-points, spin-polarised): 46 to 64 s each on 16 vCPUs (AMD EPYC)."]}}